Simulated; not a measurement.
{"formula": "ZnWO4", "space_group": "P2/c", "property": "point defect", "of": {"defect": "C on O's site", "site": ["O", "4g", 0.2832, 0.394, 0.0635]}, "method": {"name": "HSE06 supercell at one k-point, with the atoms held where r²SCAN left them after a search in PBEsol, and corrected for its size", "program": "VASP 6.6.1, with our DFT code for the band gap and the permittivities, and pydefect 0.10.1 for the correction", "known_error": "Only two deep acceptors' levels were checked, which were 0.06 and 0.13 eV deeper than measured."}, "notes": ["VASP then ran HSE06 on seven of the defect's structures and on the perfect cell, with the atoms held. Those are the states that were stable in r²SCAN or might become so, and the hybrid hasn't tested any other charge. The valence-band top is the perfect cell's highest level, moved by r²SCAN's step from its k-point to the true top, and the gap of 4.4 eV is HSE06's by our DFT code. These values leave out spin–orbit coupling, which hardly changes the ground state's gap.", "In such a compound of W, HSE06's gap may be too wide as well as too narrow, and the levels' depths err with it.", "The remaining notes are on the crystal's structure and ground state.", "In a wide-gap oxide of Ti, V, Nb, Ta, Mo or W, the gap in r²SCAN is typically 0 to 15% below the measured edge of absorption, by our tests."], "caution": "Some of these results are doubtful; see the notes after them.", "structure": {"cell": {"a": 4.675, "b": 5.725, "c": 4.912, "beta": 90.56}, "sites": [["Zn", "2e", 0, 0.1795, 0.25], ["W", "2f", 0.5, 0.683, 0.25], ["O", "4g", 0.2438, 0.124, 0.5969], ["O", "4g", 0.2832, 0.394, 0.0635]], "relaxed_in": "r²SCAN", "starting_structure": "a measured one from the Crystallography Open Database"}, "values": {"host_band_gap_eV": 4.39, "stable_charges": [4, 2, 0, -2], "further_charges_may_be_stable": true, "transition_levels": [{"charges": "+4/+2", "above_valence_band_eV": 2.45, "below_conduction_band_eV": 1.93}, {"charges": "+2/0", "above_valence_band_eV": 2.79, "below_conduction_band_eV": 1.59}, {"charges": "0/-2", "above_valence_band_eV": 3.02, "below_conduction_band_eV": 1.36}]}, "ground_state": {"method": "r²SCAN", "program": "our DFT code", "energy_above_hull_meV_per_atom": 0, "magnetic_order": "none"}, "notes_on_the_results": {"notes": ["Charges from +4 to −2 were calculated, in a supercell of 96 atoms whose images lie 11.0 Å apart. There, at one mean-value k-point, away from Γ, VASP relaxed 20 defect structures with PBEsol, and then, with r²SCAN, the best at each charge that the defect held. A relaxation stops, often at its first step in the second functional, once it is predicted to gain under 4 meV more in the first or 8 meV in the second, and that gain is counted. One that runs out of steps may have up to 50 meV left. The size correction (after Kumagai and Oba) uses a static permittivity of 14 to 22 by axis. Of two sites it is on the one that is lowest at a charge of −2, by 0.23 eV in PBEsol. Its other charges were started only there, and on another site its levels may differ.", "As the Fermi level rises through the gap, the defect's charge goes from +4 to +2, then 0, then −2. (+4/+2) lies 2.45 eV above the valence-band top and 1.93 eV below the conduction-band bottom. It takes more than one electron at once, but there the charge +3 lies 0.06 eV higher, so near that a negative U isn't shown. (+2/0) lies 2.79 eV above the valence-band top and 1.59 eV below the conduction-band bottom. It takes more than one electron at once (negative U), and there the charge +1 lies 0.10 eV higher. (0/−2) lies 3.02 eV above the valence-band top and 1.36 eV below the conduction-band bottom. It takes more than one electron at once, but there the charge −1 lies 0.03 eV higher, so near that a negative U isn't shown.", "Counting from the valence-band top, the study from r²SCAN's energies, in the same gap, has (+4/+2) at 2.28 eV; (+2/0) at 2.79 eV; (0/−1) at 2.83 eV; (−1/−2) at 3.07 eV.", "At a charge of −2, it has 2 W at 1.87 to 1.98 Å and 1 Zn at 1.97 Å, where O had 2 W at 1.90 to 2.14 Å and 1 Zn at 2.03 Å. At a charge of 0, it has 1 O at 1.47 Å, 2 W at 2.03 to 2.10 Å and 1 Zn at 2.05 Å, where O had 2 W at 1.90 to 2.14 Å and 1 Zn at 2.03 Å, and lies 0.7 Å off the site. At a charge of +2, it has 1 O at 1.27 Å and 1 Zn at 2.01 Å, where O had 2 W at 1.90 to 2.14 Å and 1 Zn at 2.03 Å (of which 2 W are now 2.29 to 2.95 Å away), and lies 0.9 Å off the site, and one O atom has moved 0.9 Å towards the defect's site. At a charge of +4, it has 2 O at 1.30 Å, where O had 2 W at 1.90 to 2.14 Å and 1 Zn at 2.03 Å (of which 1 Zn is now 4.12 Å away and 2 W are now 2.12 to 2.95 Å away), and lies 1.9 Å off the site, and one W atom has moved 1.2 Å away from the defect's site.", "At a charge of +4, HSE06 leaves a force of 1.2 eV/Å, net of any in the perfect cell, on an atom, so that state might gain up to some tenths of an eV by relaxing.", "No charge more positive than +4 was calculated, though it may reach one, so a level may be missing. Only the nearest neighbours are listed, so longer bonds may be left out.", "The remaining notes are on the crystal's structure and ground state.", "Learned potentials relaxed some other structures of this formula and put them higher, and DFT didn't calculate them, so one may still be lower."]}, "run_times": {"this_property": ["Our DFT code, r²SCAN single point (12 atoms, 72 k-points): 9 s on 4 vCPUs (Intel Xeon Platinum 8259CL).", "Our DFT code, HSE06 single point with band energies (12 atoms, 48 k-points, bands at 5 k-points): 36 s on 16 vCPUs (AMD EPYC).", "Our DFT code, r²SCAN single point with band energies (12 atoms, 160 k-points, bands at 4 k-points): 10 s on 4 vCPUs (Intel Xeon 6975P-C).", "Our DFT code, r²SCAN DFPT Γ-point phonons, permittivity and Born charges with their ground state (12 atoms, 72 k-points, further k-points of its own for the field's response): 55 s on 4 vCPUs (Intel Xeon 6975P-C).", "pydefect, finite-size charge corrections, 30 runs: 2 to 4 s each on 4 vCPUs, summing to 68 s.", "Its runs, timed or not, include those on the perfect crystal, and the semilocal search for the defect's structures."]}}